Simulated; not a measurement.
{"formula": "BiAlS2", "space_group": "P3m1", "property": "relaxed structure and formation energy", "method": {"name": "r²SCAN+rVV10", "program": "our DFT code", "known_error": "On layered crystals in our tests, it missed measured formation enthalpies by 0.08 eV per atom and volumes by 1.9% on average. Its competing phases and elements may have used any of our builds. Put on one zero, their energies agreed within 0.13 meV per atom in nine of ten, but about one magnetic run in fifty ended in another state."}, "notes": ["A learned potential took the relaxation's first steps, and DFT finished it. No distortion of lower symmetry was looked for, except any that an order of spins or orbitals brings, so the crystal may be unstable against one.", "The values with spin–orbit coupling rest on a further run, with no atom moved. All the others leave it out. In our tests on six compounds, our DFT code and VASP differed by 0.01 eV per atom on average in the coupling's effect on the formation energy.", "The hull is built from a list of measured and predicted phases of these elements, in the same method. Most of those were relaxed by a learned potential and then loosely by DFT, which in a few left the potential's cell as it was.", "Without spin–orbit coupling, which lowers free atoms of Tl, Pb, Bi and Po, the cohesive energy is too high.", "The states at the Fermi level are averaged over about 0.1 eV.", "A label such as S1 counts that element's sites, in the structure's order.", "The formation energy is relative to rhombohedral Bi, fcc Al and orthorhombic S₈."], "caution": "Some of these results are doubtful; see the notes after them.", "structure": {"cell": {"a": 3.493, "c": 8.048}, "sites": [["Bi", "1a", 0, 0, 0], ["Al", "1b", "1/3", "2/3", 0.4935], ["S", "1a", 0, 0, 0.3239], ["S", "1c", "2/3", "1/3", 0.6497]], "relaxed_in": "r²SCAN+rVV10", "before_relaxation": {"source": "a calculated one from the Alexandria database", "space_group": "P3m1", "cell": {"a": 3.525, "c": 8.125}, "sites": [["Bi", "1a", 0, 0, 0], ["Al", "1b", "1/3", "2/3", 0.4929], ["S", "1a", 0, 0, 0.3244], ["S", "1c", "2/3", "1/3", 0.6484]]}}, "values": {"formation_energy_eV_per_atom": -0.868, "energy_above_hull_meV_per_atom": 34, "cohesive_energy_eV_per_atom": 3.98, "band_gap_eV": 0.0, "states_at_fermi_level_per_eV_per_atom": 0.12, "unenhanced_sommerfeld_coefficient_mJ_per_K2_per_mol_of_atoms": 0.28, "density_g_per_cm3": 5.86, "volume_Å3_per_atom": 21.26, "magnetic_order": "none", "formation_energy_with_spin_orbit_eV_per_atom": -0.855, "band_gap_with_spin_orbit_eV": 0.0, "states_at_fermi_level_with_spin_orbit_per_eV_per_atom": 0.14, "dimensions_of_bonding": 2, "is_polar": true, "nearest_neighbours_Å": {"Al–S": 2.38, "Bi–S": 2.61}, "neighbours": {"Bi": "1 S at 2.61 Å [3 more S at 3.47 Å]", "Al": "6 S (3 at 2.38 and 3 at 2.44 Å) [AlS₆ octahedron, angles 87 to 95°]", "S1": "3 Al at 2.44 Å and 1 Bi at 2.61 Å", "S2": "3 Al at 2.38 Å"}, "shortest_distances_of_other_pairs_Å": {"Bi–Bi": 3.49, "Al–Al": 3.49}, "lowest_mixture_of_other_formulas": [{"formula": "BiAl2S4", "space_group": "P4/nnc", "share_of_atoms": 0.875, "formation_energy_eV_per_atom": -1.031, "structure_is_from": "the Materials Project"}, {"formula": "Bi", "share_of_atoms": 0.125}], "energy_above_that_mixture_meV_per_atom": 34}, "notes_on_the_results": {"notes": ["Through its 6 S, Al shares edges with 6 Al. That count leaves out Bi.", "The strongest bonds, judged by their lengths, form layers, and the shortest contact between those is Bi–S at 3.47 Å.", "Another structure of this formula, one from Alexandria in space group R-3m, lies 29 meV per atom below the crystal. That structure has a formation energy of −0.897 eV per atom and 21.8 Å³ per atom, and is listed with 8 atoms in its primitive cell. On its own mesh of k-points, that structure's gap is zero in r²SCAN+rVV10.", "No moments survive from a start with parallel spins."]}, "run_times": {"relaxation_and_ground_state": ["The learned potential PET-MAD, first guess at the structure, which DFT may not use (4 atoms): 10 s on 4 vCPUs (AMD EPYC).", "Our DFT code, r²SCAN+rVV10 single point, 3 runs (4 atoms): from 6 s (450 k-points, light settings) to 11 s (450 k-points, spin-polarised, light settings) on 4 vCPUs (AMD EPYC), summing to 25 s.", "Our DFT code, r²SCAN+rVV10 relaxation (4 atoms, 540 k-points, 7 steps): 15 s on 4 vCPUs (AMD EPYC).", "Our DFT code, r²SCAN+rVV10 relaxation (4 atoms, 3,087 k-points, 7 steps): 37 s on 16 vCPUs (Intel Xeon).", "Our DFT code, r²SCAN+rVV10 single point with band energies (4 atoms, 605 k-points, bands at 316 k-points): 13 s on 4 vCPUs (AMD EPYC).", "Our DFT code, r²SCAN+rVV10 single point with density of states (4 atoms, 2,023 k-points): 10 s on 16 vCPUs (AMD EPYC).", "Our DFT code, r²SCAN+rVV10+SOC single point with density of states (4 atoms, 2,023 k-points): 15 s on 16 vCPUs (AMD EPYC).", "Together these used 21 vCPU-minutes."]}}